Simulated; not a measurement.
{"formula": "Tm2CdS4", "space_group": "Fd-3m", "property": "elastic stiffness", "method": {"name": "r²SCAN, from the stresses under strains of about 1% with the atoms relaxed, at 0 K", "program": "our DFT code", "known_error": "In our tests of r²SCAN on semiconductors and insulators without moments, the bulk modulus was typically 6% from the measured one (167 crystals), and the shear modulus 4%, mostly too high (57)."}, "notes": ["The constants are the independent ones, in Voigt's notation.", "The first three moduli are a polycrystal's, as Hill's means of Reuss's and Voigt's bounds, and they give the sound speeds and the Debye temperature. The hydrostatic bulk modulus is a single crystal's, in the limit of zero pressure. The minimum conductivity is Cahill's estimate of what vibrations alone would carry in the same solid fully disordered, at high temperature, and isn't the crystal's.", "An elastically stable crystal can still have unstable vibrations.", "With 4f held in the core, any softening from those electrons' order or their response to a strain is left out. In our tests on 19 such crystals of trivalent lanthanides, eight of them elements, the bulk modulus was typically 4% from the measured one.", "The remaining notes are on the crystal's structure and ground state.", "Tm is calculated as trivalent, with its 4f electrons held in the core, so their moment and levels are left out. Its PAW file is pslibrary's, regenerated with an added f projector that was set by agreement with VASP.", "Tm's empty 4f level may really lie below the conduction band, and narrow the gap.", "The gap in r²SCAN is typically 20 to 30% too narrow, by our tests."], "caution": "The crystal's structure or ground state is in some doubt; see the notes after the results.", "structure": {"origin_choice": 2, "cell": {"a": 11.113}, "sites": [["Tm", "16c", 0, 0, 0], ["Cd", "8b", 0.375, 0.375, 0.375], ["S", "32e", 0.2422, 0.2422, 0.2422]], "relaxed_in": "r²SCAN", "starting_structure": "a calculated one from the Materials Project"}, "values": {"bulk_modulus_GPa": 71.6, "shear_modulus_GPa": 25.7, "young_modulus_GPa": 68.8, "poisson_ratio": 0.34, "elastically_stable": true, "elastic_constants_GPa": {"C11": 94.7, "C12": 60.1, "C44": 33.5}, "density_g_per_cm3": 5.6, "hydrostatic_bulk_modulus_GPa": 71.6, "bulk_modulus_bounds_GPa": [71.6, 71.6], "shear_modulus_bounds_GPa": [24.4, 27.0], "universal_anisotropy_index": 0.55, "bulk_over_shear_modulus": 2.79, "young_moduli_along_x_y_z_GPa": [48.0, 48.0, 48.0], "linear_compressibilities_along_x_y_z_per_TPa": [4.65, 4.65, 4.65], "longitudinal_sound_speed_km_per_s": 4.35, "transverse_sound_speed_km_per_s": 2.14, "mean_sound_speed_km_per_s": 2.4, "debye_temperature_K": 246, "minimum_lattice_thermal_conductivity_W_per_m_K": 0.57}, "measured": ["Measured: density 5.64 g/cm³ (spinel, X-ray density).", "Measured: density 5.63 g/cm³ (spinel)."], "ground_state": {"method": "r²SCAN", "program": "our DFT code", "energy_above_hull_meV_per_atom": 0, "magnetic_order_without_4f_moments": "none"}, "notes_on_the_results": {"notes": ["The remaining notes are on the crystal's structure and ground state.", "Learned potentials relaxed some other structures of this formula and put them higher, and DFT didn't calculate them, so one may still be lower."]}, "run_times": {"this_property": ["Our DFT code, r²SCAN relaxation in a fixed cell for the elastic constants, 2 runs (14 atoms, 4×4×4 k-mesh, 3 steps): 11 to 13 s each on 16 vCPUs (AMD EPYC).", "Our DFT code, r²SCAN relaxation in a fixed cell for the elastic constants (14 atoms, 4×4×4 k-mesh, 1 step): 10 s on 4 vCPUs (AMD EPYC).", "Together these used 7.1 vCPU-minutes."]}}